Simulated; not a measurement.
{"title": "I moving from its neighbour to (*Ge)(*Si)(*SiI)GeI, on bare Si₀.₅Ge₀.₅(100), with buckled dimers (p(2×2)) (after 1 I₂)", "sort": "transfer of an end group", "process": "chemical etching, by neutral molecules or atoms in a vacuum, with no ions, light or solvent", "equation": "(*Ge)(*Si)(*SiI)GeI → (*Ge)(*Si)GeI₂ + *Si", "notation": "A star marks an atom that is bound to the rest of the solid, a dot a dangling bond, and (g) one molecule or atom in the gas.", "surface": "bare Si₀.₅Ge₀.₅(100), with buckled dimers (p(2×2)). The surface had already been through *Ge + *Si + I₂(g) → *Ge–I + *Si–I. Each earlier step gave the lowest such product that a search found, whatever its barrier.", "series": [{"series": "A surface atom takes a neighbour's end group (the earlier steps: 1 × I₂; the group that moves: I)", "what_changes": "the surface and its site", "here": "bare Si₀.₅Ge₀.₅(100), with buckled dimers (p(2×2)); Ge"}, {"series": "A surface atom takes a neighbour's end group (the surface: bare Si₀.₅Ge₀.₅(100), with buckled dimers (p(2×2)); the earlier steps: 1 × X₂; the group that moves: X; the atom: Ge)", "what_changes": "the halogen X", "here": "I"}], "method": {"slab": "The slab was cut from the bulk crystal, with 7 atomic layers and an H-capped back. The lowest 2 layers and their H are held. For this record DFT relaxed all but the 32 held atoms of the slab's 74 (Ge₂₈Si₂₈H₁₆I₂), in a periodic cell of 11.07 by 11.07 Å at 90° (1.22 nm²) that is 25 Å high. The cell's sides and the held atoms' places were set beforehand, with our DFT code, another plane-wave PAW code.", "dft": "Plane-wave PAW DFT in VASP 6.6.1, with a cutoff of 500 eV, a 2×2 mesh of k-points shifted from Γ by 0.5 and 0.5 of a step, Gaussian smearing of 0.01 eV and a dipole correction. The PAW datasets are VASP's Ge_GW, Ge_d, H_GW, I and Si, whose projectors are applied in real space on slabs. Of an element's two, the one with the d shell as valence is for its atoms in the bonds that the search named, those that leave, those bound to N, O or F before the step, and a gas's. Structures were converged on r²SCAN+rVV10's own forces, to 0.03 eV/Å unless a doubt says otherwise, by our optimiser, in which a learned potential only chooses the next point. Each energy is then a single point from a fresh start, with its total moment held at a whole number. Where a closed shell on a slab had orbitals that polarise easily, or a narrow gap, a start with opposed moments was tried too, and a triplet if that won, if the gap was narrow or, in r²SCAN+rVV10, if one atom had filled and empty levels close together. A molecule with a small gap was tried at other total moments. Other methods began from r²SCAN+rVV10's moments, and on a slab kept an open shell's total. The lowest state is given, and that search can miss a lower one. The values in HSE06-D3(BJ), rev-vdW-DF2 and RPBE are such single points on r²SCAN+rVV10's structures, and not those methods' own minima or saddles. RPBE has no dispersion term, so can put a state that dispersion binds, as it does a large adsorbed molecule, far too high. Short launches in RPBE start each run, seed its spins, and print the charges of r²SCAN+rVV10's orbitals, which they then hold still. Their energies and forces, of which VASP can warn, aren't used. HSE06's exact exchange is on VASP's coarser grid (PRECFOCK = Fast), which by an estimate puts about 1% of such cases off by 0.02 to 0.05 eV, or over 10% of a small value.", "search": "Paths were searched with the potential PET-MAD (PET-MAD-S 1.6, learned from r²SCAN without spin), with D3(BJ) added. From 2 choices of reacting atoms it relaxed 109 poses with the bonds half made, tried to climb from 4 of them to saddles, and drove the bonds from 26 other starts, and found 1 path. The choices were of these sorts: from the bonded neighbour; from the neighbour, from which it parts. One of the lowest paths was then tried in DFT. Each saddle has a negative curvature in DFT, and was followed down on both sides. A lower path, or another reaction altogether, may exist. Beside those counts, a second search from 22 new starts, with another learned potential, offered DFT no further path. The lowest product was also sought by a second search, from new starts.", "zero_point_terms": "They are harmonic, from the vibrations of 8 atoms at and around the reacting bonds, with all the others held. DFT's are from central differences of 0.03 Å, which soften the turning of an X–H, so that a free H₂'s or HF's reads up to about 200i cm⁻¹. "}, "known_errors": ["Against seven measured activation energies of eliminations from silanes, halodisilanes and germanes in the gas, r²SCAN+rVV10 with zero-point terms was off by 0.18 eV on average (8%), and missed our mark on the changes between like reactions (0.28 eV off, or about 100% of their mean size). On those molecules ωB97M-V (7%) and CCSD(T) (5%) met our marks. Taking SiF₂, SiCl₂, GeCl₂ or GeBr₂ out of a whole dimer on a perfect (100) terrace needed about twice the energy that their measured desorption temperatures imply (2.1 eV or 93% more, for an assumed prefactor of 10¹⁴ per second), which missed our mark, so a real face probably loses them by another route. These checks, and any counts of repeated searches, are from calculations in our DFT code, another code. The quickest 26 of 28 steps that were searched afresh in both codes had the same sort of outcome, though in one a search found only a part of the path. Their r²SCAN+rVV10 barriers and other energies differed by a mean 0.018 eV (under 2%), and by at most 0.05 eV but for two reaction energies (0.13 and 0.28 eV), whose searches probably found different products. The other 2 weren't compared.", "In a random 44 steps with a whole barrier, a harder search from another seed moved that by a mean 0.04 eV (3%), and lowered no highest saddle by over 0.05 eV, but in two it found only a barrier 0.3 or 0.5 eV (5 or 48%) higher. Of eight with a partial or stray path, it lowered one by 1.05 eV (75% of those barriers' mean). Of 11 with no barrier, it gave a saddle in one. ", "Energies are electronic ones, extrapolated to no smearing, with no zero-point, thermal or entropy terms and no spin–orbit coupling. They hold for this slab and coverage, and the slab's size wasn't varied for this case.", "A surface that earlier steps prepared may not be in its lowest form. "], "doubts": ["The alloy is one random arrangement, with each layer half Ge and every dimer Si–Ge, whereas Ge gathers at a real face.", "Some of these results are doubtful; see the notes after them."], "reacting_bonds": {"mechanism_searched": "The reacting Ge atom takes I from the Si atom to which it's bonded. The bond between the two is free to part or stay.", "site_and_mechanism": "from the bonded neighbour", "bonds_to_form": ["Ge54–I74"], "bonds_to_break": ["Si55–I74"], "bonds_free_to_break_or_stay": ["Ge54–Si55"]}, "outcome": "One saddle was found on the path. The reacting atom loses a halogen on the way, so the path doesn't end in the named product.", "values": [{"quantity": "barrier, for a later part of the step, with further reactions", "definition": "The energy of the saddle less that of the surface before the step. The path itself starts 0.09 eV above the latter, and no barrier between those two was calculated. It isn't that of the equation as written, since other bonds have changed too (in the saddle, Ge54–I73 parted or parting).", "eV": {"r²SCAN+rVV10": 0.4, "HSE06-D3(BJ)": 0.49, "rev-vdW-DF2": 0.34, "RPBE": 0.43}, "agreement": "The slab's 3 methods with dispersion span 0.15 eV, or 37% of r²SCAN+rVV10's value.", "zero_point_term_to_add_eV": {"r²SCAN+rVV10": -0.02}}, {"quantity": "reverse barrier, for a part of the step, with further reactions", "definition": "The energy of the saddle less that of the path's end. It isn't that of the equation as written, since other bonds have changed too (in the saddle, Ge54–I73 parted or parting; in the path's end, Ge54–I73 parted).", "eV": {"r²SCAN+rVV10": 0.06, "HSE06-D3(BJ)": 0.1, "rev-vdW-DF2": 0.04, "RPBE": 0.1}, "agreement": "The slab's 3 methods with dispersion span 0.06 eV.", "zero_point_term_to_add_eV": {"r²SCAN+rVV10": 0.0}}, {"quantity": "reaction energy, with further reactions", "definition": "The energy of the path's end less that of the surface before the step. It's negative where the step releases energy. The product is the minimum in which this path ends, and may not be the lowest. It isn't that of the equation as written, since other bonds have changed too (in the path's end, Ge54–I73 parted).", "eV": {"r²SCAN+rVV10": 0.34, "HSE06-D3(BJ)": 0.39, "rev-vdW-DF2": 0.31, "RPBE": 0.33}, "agreement": "The slab's 3 methods with dispersion agree on the sign, and span 0.08 eV, or 24% of r²SCAN+rVV10's value. RPBE, without dispersion, has the same sign as r²SCAN+rVV10.", "zero_point_term_to_add_eV": {"r²SCAN+rVV10": -0.02}}], "notes": ["No rate is given, since the barrier or the vibrations that were calculated don't support one."], "states": {"about": "All of these are r²SCAN+rVV10's, unless a key names another method. An atom's number is its place in the cell, and a bonded neighbour is any atom within about 1.3 times the sum of the covalent radii, which at a saddle can be a mere contact. Energies count from the surface before the step, with any arriving gas far away. An imaginary wavenumber is from DFT's curvature along a direction that the optimiser's model gave, so its size is roughly a lower limit. A slab's gap and edges are those of the whole thin slab at its k-points, surface states and underside included, so they aren't the material's own. Those points omit Γ, so they can overstate even the slab's gap, and serve only to compare states. The dipole is the whole cell's, and is positive where its positive end is on top. Bader's charges are left out where their basins were doubtful, and on a slab with covalent bonds between like atoms, where their signs can mislead. Hirshfeld's are on another scale, and are usually several times smaller. ", "in_order": [{"state": "the surface before the step", "is": "a minimum", "energy_eV": 0.0, "lengths_Å": {"Ge54–I74": 4.06, "Si55–I74": 2.47, "Ge54–Si55": 2.48}, "bonded_neighbours_Å": {"Ge54": "Si43 2.41, Si55 2.48, Ge46 2.46, I73 2.55", "Si55": "Si47 2.36, Si48 2.37, I74 2.47, Ge54 2.48", "I74": "Si55 2.47"}, "hirshfeld_charges_e": {"Ge54": 0.06, "Si55": 0.05, "I74": -0.03}, "gap_eV": {"r²SCAN+rVV10": 0.68, "HSE06-D3(BJ)": 1.05}, "band_edges_from_the_vacuum_eV": {"r²SCAN+rVV10": {"highest_filled": -5.53, "lowest_empty": -4.86}, "HSE06-D3(BJ)": {"highest_filled": -5.72, "lowest_empty": -4.66}}, "dipole_e_Å": -0.37}, {"state": "the path's start", "is": "a minimum", "energy_eV": 0.09, "lengths_Å": {"Ge54–I74": 4.03, "Si55–I74": 2.46, "Ge54–Si55": 2.46}, "other_bonds_since_the_reactants": "Si49–I73 formed, and Ge54–I73 parted"}, {"state": "the saddle", "is": "a saddle", "energy_eV": 0.4, "lengths_Å": {"Ge54–I74": 2.62, "Si55–I74": 3.23, "Ge54–Si55": 2.38}, "angles_deg": {"Si55–I74–Ge54": 47, "Si55–Ge54–I74": 80}, "bonded_neighbours_Å": {"Ge54": "Si55 2.38, Si43 2.39, Ge46 2.44, I74 2.62", "Si55": "Si47 2.32, Si48 2.33, Ge54 2.38", "I74": "Ge54 2.62"}, "hirshfeld_charges_e": {"Ge54": 0.05, "Si55": 0.08, "I74": -0.02}, "gap_eV": {"r²SCAN+rVV10": 0.68, "HSE06-D3(BJ)": 0.99}, "dipole_e_Å": -0.35, "other_bonds_since_the_reactants": "Si49–I73 formed, and Ge54–I73 parted"}, {"state": "the path's end", "is": "a minimum", "energy_eV": 0.34, "lengths_Å": {"Ge54–I74": 2.55, "Si55–I74": 3.86, "Ge54–Si55": 2.42}, "bonded_neighbours_Å": {"Ge54": "Si43 2.41, Si55 2.42, Ge46 2.45, I74 2.55", "Si55": "Si47 2.30, Si48 2.31, Ge54 2.42", "I74": "Ge54 2.55"}, "hirshfeld_charges_e": {"Ge54": 0.05, "Si55": 0.1, "I74": -0.07}, "gap_eV": {"r²SCAN+rVV10": 0.58, "HSE06-D3(BJ)": 0.9}, "dipole_e_Å": -0.42, "other_bonds_since_the_reactants": "Si49–I73 formed, and Ge54–I73 parted"}]}, "structures": {"about": "Positions in Å of the reacting groups and the atoms that hold them, with the vacuum along +z. The minima and saddles are r²SCAN+rVV10's. The slab is periodic in its plane, so two bonded atoms may be printed a cell apart.", "the path's start": "Si43 4.17 9.78 13.81; Ge46 1.31 6.88 13.96; Si47 -1.41 9.56 13.96; Si48 1.50 12.46 13.86; Ge54 2.12 9.01 14.71; Si55 0.36 10.72 14.97; I74 0.00 11.17 17.37", "the saddle": "Si43 4.17 9.80 13.80; Ge46 1.29 6.89 13.94; Si47 -1.47 9.51 13.95; Si48 1.54 12.51 13.84; Ge54 2.21 8.95 14.87; Si55 0.49 10.57 14.59; I74 1.77 9.55 17.37", "the path's end": "Si43 4.14 9.79 13.81; Ge46 1.33 6.93 13.97; Si47 -1.49 9.52 13.96; Si48 1.51 12.49 13.82; Ge54 2.23 8.96 15.01; Si55 0.47 10.56 14.55; I74 2.37 9.05 17.56"}, "notes_on_the_results": {"doubts": ["By the path's start, Si49–I73 formed, and Ge54–I73 parted too. The equation doesn't show that, and the energies include it.", "By the path's start I73 has already moved by over 1 Å, with Si49–I73 formed, and Ge54–I73 parted. No saddle was located for that, and one may lie higher."]}, "run_times": ["search for the lowest product with the learned potential PET-MAD and D3(BJ), 2 runs (74 atoms): 130 to 148 s each on 16 vCPUs (AMD EPYC, Intel Xeon).", "r²SCAN+rVV10 relaxation in VASP, with the learned potential PET-MAD choosing the steps (72 atoms): 540 s on 16 vCPUs (AMD EPYC).", "r²SCAN+rVV10 single point in VASP, after a rough start in RPBE, 10 runs (72 to 74 atoms): 776 to 2,110 s each on 32 vCPUs (AMD EPYC, Intel Xeon).", "r²SCAN+rVV10 relaxation of a molecule in VASP, with the learned potential PET-MAD choosing the steps (2 atoms): 155 s on 8 vCPUs (AMD EPYC).", "r²SCAN+rVV10 single point of a molecule in VASP, after a rough start in RPBE (2 atoms): 278 s on 8 vCPUs (AMD EPYC).", "r²SCAN+rVV10 relaxation in VASP, with the learned potential PET-MAD choosing the steps, 6 runs (74 atoms): 490 to 1,936 s each on 32 vCPUs (AMD EPYC, Intel Xeon).", "relaxations with the learned potential PET-MAD and D3(BJ) (74 atoms): 122 s on 8 vCPUs (AMD EPYC).", "search for the step's paths with the learned potential PET-MAD and D3(BJ) (74 atoms): 4,558 s on 16 vCPUs (AMD EPYC).", "starts for a second search with the learned potential PET-MAD and D3(BJ) (74 atoms): 326 s on 8 vCPUs (AMD EPYC).", "searches for saddles and their ends with a learned potential, and not DFT (74 atoms): 59 s on one shared H100.", "r²SCAN+rVV10 search for saddles and their ends in VASP, with the learned potential PET-MAD choosing the steps (74 atoms): 2,878 s on 32 vCPUs (AMD EPYC).", "first guesses at the step's saddles with the learned potential PET-MAD and D3(BJ) (74 atoms): 256 s on 16 vCPUs (AMD EPYC).", "relaxations with a learned potential, and not DFT (74 atoms): 12 s on one shared H100.", "checks of the proposed structures with the learned potential PET-MAD and D3(BJ) (74 atoms): 19 s on 8 vCPUs (AMD EPYC).", "rev-vdW-DF2 single point in VASP, after a rough start in RPBE, 3 runs (74 atoms): 475 to 931 s each on 16 vCPUs (AMD EPYC).", "RPBE single point in VASP, after a rough start in RPBE, 3 runs (74 atoms): 479 to 537 s each on 16 vCPUs (AMD EPYC).", "HSE06-D3(BJ) single point in VASP, after a rough start in RPBE, 3 runs (74 atoms): 1,014 to 2,644 s each on 32 vCPUs (AMD EPYC, Intel Xeon).", "r²SCAN+rVV10 force constants by finite differences in VASP, 3 runs (74 atoms): 2,687 to 6,479 s each on 32 vCPUs (AMD EPYC, Intel Xeon)."]}